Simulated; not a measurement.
{"formula": "KTl2BiCl6", "space_group": "R3", "property": "relaxed structure and formation energy", "method": {"name": "r²SCAN+rVV10", "program": "dft"}, "notes": ["A learned potential took the relaxation's first steps, and DFT finished it. No distortion of lower symmetry was looked for, except any that an order of spins or orbitals brings, so the crystal may be unstable against one.", "The values with spin–orbit coupling rest on a further run, with no atom moved. All the others leave it out. In our tests on four compounds of Pb, formation energies lay 0.12 eV per atom below measured enthalpies on average without the coupling, and 0.03 below with it.", "The hull is built from a list of measured and predicted phases of these elements, in the same method. Most of those were relaxed by a learned potential and then loosely by DFT, which in a few left the potential's cell as it was.", "Without spin–orbit coupling, which lowers free atoms of Tl, Pb, Bi and Po, the cohesive energy is too high.", "A label such as Tl1 counts that element's sites, in the structure's order.", "The formation energy is relative to bcc K, hcp Tl, rhombohedral Bi and Cl₂ molecules.", "Our list of phases has no other structure of this formula, so none was compared.", "Without spin–orbit coupling, the gap in r²SCAN+rVV10 of a compound of Pb, Bi or Po can be far wider than the real one, as it is in PbTe and Bi₂Te₃.", "With spin–orbit coupling a gap in r²SCAN+rVV10 is usually too narrow, so it needn't be nearer the real one than the gap without."], "caution": "Some of these results are doubtful; see the notes after them.", "structure": {"cell": {"a": 7.889, "c": 17.898}, "sites": [["K", "3a", 0, 0, 0], ["Tl", "3a", 0, 0, 0.231], ["Tl", "3a", 0, 0, 0.743], ["Bi", "3a", 0, 0, 0.5118], ["Cl", "9b", 0.027, 0.7484, 0.6067], ["Cl", "9b", 0.0701, 0.3384, 0.1034]], "relaxed_in": "r²SCAN+rVV10", "before_relaxation": {"source": "a calculated one from the Alexandria database", "space_group": "R3", "cell": {"a": 7.89, "c": 19.845}, "sites": [["K", "3a", 0, 0, 0], ["Tl", "3a", 0, 0, 0.2133], ["Tl", "3a", 0, 0, 0.719], ["Bi", "3a", 0, 0, 0.5075], ["Cl", "9b", 0.0324, 0.7467, 0.5937], ["Cl", "9b", 0.0688, 0.3447, 0.1021]]}}, "values": {"formation_energy_eV_per_atom": -1.438, "energy_above_hull_meV_per_atom": 50, "cohesive_energy_eV_per_atom": 3.04, "band_gap_eV": 3.93, "gap_is_direct": true, "least_direct_gap_eV": 3.93, "density_g_per_cm3": 4.49, "volume_Å3_per_atom": 32.16, "magnetic_order": "none", "formation_energy_with_spin_orbit_eV_per_atom": -1.355, "band_gap_with_spin_orbit_eV": 3.19, "least_direct_gap_with_spin_orbit_eV": 3.19, "dimensions_of_bonding": 3, "is_polar": true, "nearest_neighbours_Å": {"Bi–Cl": 2.7, "K–Cl": 2.99, "Tl–Cl": 3.17}, "neighbours": {"K": "6 Cl (3 at 2.99 and 3 at 3.06 Å) [KCl₆ octahedron, angles 81 to 108°]", "Tl1": "6 Cl (3 at 3.17 and 3 at 3.34 Å)", "Tl2": "6 Cl (3 at 3.20 and 3 at 3.22 Å)", "Bi": "6 Cl (3 at 2.70 and 3 at 2.73 Å) [BiCl₆ octahedron, angles 85 to 98°]", "Cl1": "1 Bi at 2.70 Å, 1 K at 2.99 Å and 2 Tl at 3.17 and 3.22 Å", "Cl2": "1 Bi at 2.73 Å, 1 K at 3.06 Å and 2 Tl at 3.20 and 3.34 Å"}, "lowest_mixture_of_other_formulas": [{"formula": "K2BiCl5", "space_group": "Pnma", "share_of_atoms": 0.4, "formation_energy_eV_per_atom": -1.835, "structure_is_from": "Alexandria"}, {"formula": "Tl2BiCl5", "space_group": "Pnma", "share_of_atoms": 0.4, "formation_energy_eV_per_atom": -1.276, "structure_is_from": "Alexandria"}, {"formula": "TlCl", "space_group": "Pm-3m", "share_of_atoms": 0.2, "formation_energy_eV_per_atom": -1.214, "structure_is_from": "the Materials Project"}], "energy_above_that_mixture_meV_per_atom": 50}, "notes_on_the_results": {"notes": ["The crystal's relaxation moved far from the starting structure.", "Through its 6 Cl, Tl1 shares edges with 3 Bi, and corners with 6 Tl (Tl–Cl–Tl 109 to 121°). Through its 6 Cl, Tl2 shares a face with 1 Bi, and corners with 6 Tl (Tl–Cl–Tl 109 to 121°) and 3 Bi. Through its 6 Cl, Bi shares a face with 1 Tl, edges with 3 Tl, and corners with 3 Tl. That count leaves out K.", "No moments survive from a start with parallel spins.", "The band gap is direct, at the zone-boundary point k = (0, 0, 1.5). Here k is in the reciprocal axes of the conventional cell."], "on_the_method": {"known_error": "On compounds with a large volume per atom in our tests, it missed measured formation enthalpies by 0.06 eV per atom and volumes by 1.7% on average. Its competing phases and elements may have used any of our builds. Put on one zero, their energies agreed within 0.13 meV per atom in nine of ten, but about one magnetic run in fifty ended in another state."}}, "run_times": {"relaxation_and_ground_state": ["The learned potential PET-MAD, first guess at the structure, which DFT may not use (10 atoms): 12 s on 4 vCPUs (AMD EPYC).", "r²SCAN+rVV10 single point, 2 runs (10 atoms, 3×3×3 k-mesh): 11 s and 25 s (spin-polarised) on 4 vCPUs (Intel Xeon).", "r²SCAN+rVV10 relaxation, 2 runs (10 atoms, 3×3×3 k-mesh): 12 s (2 steps) and 36 s (9 steps) on 4 vCPUs (Intel Xeon).", "r²SCAN+rVV10 relaxation (10 atoms, 5×5×5 k-mesh, 2 steps): 5 s on 16 vCPUs (AMD EPYC).", "r²SCAN+rVV10 single point with band energies (10 atoms, 3×3×3 k-mesh, bands at 47 k-points): 4 s on 16 vCPUs (AMD EPYC).", "r²SCAN+rVV10 single point with band energies (10 atoms, 3×3×3 k-mesh, bands at 3 k-points): 12 s on 4 vCPUs (Intel Xeon).", "r²SCAN+rVV10+SOC single point with band energies, 2 runs (10 atoms, 3×3×3 k-mesh): 6 s (bands at 7 k-points) and 6 s (with a search for the band edges over many further k-points) on 16 vCPUs (AMD EPYC).", "Together these used 13 vCPU-minutes."]}}